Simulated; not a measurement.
{"material": "amorphous Si₅₈N₃₀H₁₂ at 2.165 g/cm³", "nominal_atomic_percent": {"H": 12.0, "N": 30.0, "Si": 58.0}, "how_its_cells_were_made": "Learned potentials (NEPs) cooled 6 melts of about 110 atoms (starting temperature 3400 to 3900 K) at 7.4 to 140 K/ps, at the stated density. Of several coolings of each, the amorphous one of lowest energy was annealed by the learned potential PET-MAD. The amorphous ones were 6 from NEP89. VASP, in r²SCAN+rVV10 without spin, then relaxed each glass's atoms at 0 K. Springs hindered gas molecules from forming while it was hot. The density is an input. So fast a quench leaves far more dangling bonds than a real film has, and the composition may really crystallise or unmix.", "cell": "Number 1 of 6. One cell's values scatter about the glass's.", "atoms_in_the_cell": {"H": 13, "N": 33, "Si": 64}, "structure": {"method": "A learned potential's quench, last relaxed in r²SCAN+rVV10 by our DFT code.", "cubic_cell_side_angstrom": 12.035, "positions_angstrom": {"H": [[11.2, 6.03, 3.36], [6.71, 11.03, 2.76], [4.15, 5.99, 3.67], [11.0, 3.13, 8.85], [5.42, 10.38, 5.08], [9.67, 3.59, 4.88], [5.42, 8.75, 1.24], [8.99, 2.46, 1.88], [6.81, 6.73, 10.98], [3.75, 1.87, 6.66], [10.04, 4.89, 2.08], [8.47, 2.63, 4.6], [7.25, 7.03, 3.35]], "N": [[11.25, 0.38, 3.69], [8.77, 5.36, 11.94], [6.63, 4.44, 5.81], [5.44, 3.75, 3.29], [6.86, 6.17, 3.74], [2.75, 3.94, 3.97], [11.53, 5.7, 8.51], [9.86, 1.63, 11.29], [1.86, 9.01, 2.47], [4.04, 1.38, 3.58], [1.62, 6.57, 4.12], [0.17, 4.16, 4.91], [3.43, 6.11, 6.18], [3.65, 8.51, 4.56], [3.36, 2.87, 1.32], [1.76, 11.99, 2.56], [11.06, 1.8, 6.23], [0.79, 2.54, 2.47], [9.24, 11.05, 0.53], [11.51, 0.64, 0.84], [4.13, 10.76, 2.78], [0.98, 9.11, 5.3], [7.62, 2.18, 4.26], [5.89, 5.73, 1.04], [8.82, 1.46, 1.86], [7.32, 10.65, 7.52], [11.46, 6.71, 5.88], [6.54, 12.03, 2.86], [0.65, 2.87, 11.68], [1.46, 1.59, 4.85], [2.83, 11.21, 5.08], [1.36, 4.89, 0.92], [1.2, 5.99, 10.7]], "Si": [[6.81, 3.68, 7.41], [6.51, 9.76, 10.51], [0.9, 6.61, 9.1], [3.28, 1.1, 10.36], [1.25, 10.79, 8.27], [10.98, 7.94, 1.42], [2.57, 0.53, 4.03], [4.72, 5.29, 9.57], [9.83, 11.32, 3.84], [5.25, 1.8, 6.7], [3.22, 6.41, 7.97], [6.8, 9.06, 8.21], [8.69, 4.59, 10.34], [8.08, 7.0, 7.32], [5.87, 5.29, 2.69], [2.11, 6.23, 0.18], [3.87, 3.02, 3.0], [1.96, 8.3, 4.08], [10.9, 4.44, 9.57], [6.25, 3.08, 4.78], [2.8, 9.8, 11.77], [11.66, 1.5, 11.34], [8.73, 10.02, 11.23], [6.63, 6.21, 5.53], [8.46, 2.29, 10.48], [1.35, 10.75, 5.9], [10.2, 0.9, 7.51], [0.06, 5.88, 4.51], [4.1, 10.18, 4.43], [0.01, 0.68, 5.24], [1.26, 8.3, 0.92], [10.57, 5.78, 7.06], [2.57, 10.56, 1.98], [4.41, 8.61, 7.97], [7.4, 6.36, 0.26], [12.03, 8.78, 8.52], [4.88, 8.64, 11.88], [9.56, 9.95, 1.91], [2.95, 5.56, 4.58], [9.13, 10.74, 7.31], [8.71, 8.23, 0.69], [4.53, 6.27, 11.84], [1.22, 3.1, 4.06], [10.32, 5.6, 0.79], [10.83, 3.53, 5.83], [0.26, 0.84, 2.35], [0.19, 4.66, 11.52], [11.6, 0.11, 9.31], [1.61, 3.23, 1.1], [11.59, 8.47, 6.13], [6.55, 0.14, 7.88], [4.28, 1.58, 0.47], [6.2, 1.79, 11.05], [8.18, 1.84, 8.16], [8.02, 0.81, 3.26], [4.46, 7.56, 5.84], [7.03, 5.46, 8.89], [9.63, 9.55, 5.4], [10.23, 10.16, 9.38], [5.47, 11.79, 9.93], [9.76, 0.64, 0.68], [4.81, 2.87, 9.46], [3.15, 10.8, 9.62], [4.89, 0.26, 2.47]]}}, "density": {"method": "It's an input.", "g_per_cm3": 2.17}, "pressure": {"method": "The static pressure at that density, in r²SCAN+rVV10 by our DFT code.", "known_error": "It was within 1.5 GPa of VASP's in 19 films. It depends on the quench, and isn't a prediction of a deposited film's stress.", "gpa": -4.8}, "thermal_conductivity": {"method": "Calculated by the harmonic theory of Allen and Feldman, in r²SCAN+rVV10 without spin, by our plane-wave PAW DFT code. That relaxed the cell's atoms again at its volume, to 0.003 eV/Å, and found its force constants by perturbation theory, at 500 eV and the k-point (¼, ¼, ¼). They were interpolated to 4×4×4 wavevectors. The long-ranged forces of the Born charges are left out in this cell, where the filled and empty levels at that k-point, which may be a defect's, lie within 0.5 eV, and the levels there are smeared by 0.05 eV. A mode's diffusivity sums its couplings to the others by the heat flux, and we gave that sum's delta function a Gaussian's standard deviation of 1.3 meV, which is four spacings of the lower half of the modes. The modes have Bose–Einstein statistics, and the structure is frozen at every temperature. Anharmonicity, the long free paths of sound waves, any electrons' heat and a film's interfaces are left out.", "known_error": "It failed its check, and can read far too low. For 17 films of silicon nitride, silicon and carbon at room temperature, it gave a median 0.7 of the measured value, and 0.4 to 1.0 for eight in ten. It told them apart no better than one constant does. Hydrogenated silicon came out at a third of the measured value, and a bulk diamond-like carbon at under a tenth. Three carbon films read 0.8 to 1.5 at room temperature, and 0.4 to 0.9 at 100 K.", "cautions": ["Some of these results are doubtful; see the notes after them."], "at_300_k_w_per_m_k": 0.71, "along_x_y_and_z_at_300_k_w_per_m_k": [0.665, 0.804, 0.66], "by_temperature_w_per_m_k": {"100 K": 0.373, "150 K": 0.52, "200 K": 0.612, "250 K": 0.67, "300 K": 0.71, "400 K": 0.756, "500 K": 0.782, "600 K": 0.797}, "notes_on_the_results": {"cautions": ["In this cell, halving or doubling the Gaussian changes the value at 100 K by 11%."]}}, "run_times": ["r²SCAN+rVV10 relaxation, perturbation theory and Allen–Feldman sums in our DFT code (110 atoms): 786 s on 16 vCPUs (AMD EPYC)."]}